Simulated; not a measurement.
{"formula": "Ba2RhSbN", "space_group": "P4/mmm", "property": "electric field gradients and quadrupole couplings", "method": {"name": "r²SCAN+rVV10", "program": "dft", "known_error": "In our tests on 74 crystals, 83 quadrupole couplings of various elements lay typically 10% from the measured ones, and within 25% four times in five, though small ones can be far off."}, "notes": ["The gradients are for atoms at rest. Vzz is the tensor's principal value of largest size. A coupling is the size of eQVzz/h, for the isotope's tabulated quadrupole moment Q (Stone, IAEA, INDC(NDS)-0833, 2021).", "Spin–orbit coupling is left out, which can move the gradients at and beside Sb. In our tests it moved some heavy elements' by next to nothing, and Bi's in Bi₂Se₃ by over half."], "caution": "Some of these results are doubtful; see the notes after them.", "values": {"sites": {"Ba": {"Vzz_1e21_V_per_m2": 12.8, "asymmetry": 0.3, "isotope": "137Ba", "quadrupole_coupling_size_MHz": 72.8, "highest_NQR_line_MHz": 37.0}, "Rh": {"Vzz_1e21_V_per_m2": -16.9, "asymmetry": 0.0}, "Sb": {"Vzz_1e21_V_per_m2": 40.5, "asymmetry": 0.0, "Vzz_axis": "along c (towards a neighbouring Sb)", "isotope": "121Sb", "quadrupole_coupling_size_MHz": 532, "highest_NQR_line_MHz": 160}, "N": {"Vzz_1e21_V_per_m2": -6.39, "asymmetry": 0.0, "isotope": "14N", "quadrupole_coupling_size_MHz": 3.16, "highest_NQR_line_MHz": 2.37}}}, "structure": {"cell": {"a": 6.029, "c": 3.723}, "sites": [["Ba", "2e", 0, 0.5, 0.5], ["Rh", "1a", 0, 0, 0], ["Sb", "1c", 0.5, 0.5, 0], ["N", "1b", 0, 0, 0.5]], "relaxed_in": "r²SCAN+rVV10", "starting_structure": "a calculated one from the Alexandria database"}, "ground_state": {"method": "r²SCAN+rVV10", "program": "dft", "energy_above_hull_meV_per_atom": 99, "magnetic_order": "none"}, "notes_on_the_results": {"notes": ["By Löwdin's projections, Sb's p orbital along the axis of Vzz holds 0.97 electrons, and the two across it 1.34 each on average. These counts move charge from anions to cations, so they compare only between sites with like neighbours, and to about 0.03 electron. In our tests such counts followed large changes of a gradient, but not always those of about 10%.", "At Ba, Rh and N, a coarser mesh of k-points may change the gradient by up to a quarter, or by 0.04 × 10²¹ V/m² where it is small."]}, "run_times": {"this_property": ["r²SCAN+rVV10 single point with electric field gradients (5 atoms, 2,940 k-points): 10 s on 16 vCPUs (AMD EPYC).", "r²SCAN+rVV10 single point with electric field gradients (5 atoms, 1,408 k-points): 13 s on 4 vCPUs (AMD EPYC).", "r²SCAN+rVV10 single point (5 atoms, 648 k-points): 16 s on 4 vCPUs (AMD EPYC).", "Together these used 4.6 vCPU-minutes."]}}